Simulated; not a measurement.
{"formula": "C5H11NO", "space_group": "Fdd2", "property": "electric field gradients and quadrupole couplings", "method": {"name": "r²SCAN+rVV10", "program": "dft", "known_error": "In our tests on 74 crystals, 83 quadrupole couplings of various elements lay typically 10% from the measured ones, and within 25% four times in five, though small ones can be far off."}, "notes": ["The gradients are for atoms at rest. Vzz is the tensor's principal value of largest size. A coupling is the size of eQVzz/h, for the isotope's tabulated quadrupole moment Q (Stone, IAEA, INDC(NDS)-0833, 2021). A site's number counts its element's sites in the structure's order.", "Our tests had no ²H, and no ¹⁴N in a molecule. Where water or a CH₃, NH₃ or NH₄ group turns, a measured coupling is an average, and can be far smaller.", "The remaining notes are on the crystal's structure and ground state.", "In a crystal of molecules, the gap in r²SCAN+rVV10 was typically 35 to 45% narrower than by G₀W₀ in our tests."], "caution": "Some of these results are doubtful; see the notes after them.", "structure": {"cell": {"a": 18.451, "b": 20.541, "c": 5.866}, "sites": [["C", "16b", 0.0452, 0.1005, 0], ["C", "16b", 0.0747, 0.068, 0.2131], ["C", "16b", 0.0989, 0.3063, 0.0357], ["C", "16b", 0.1072, 0.1171, 0.839], ["C", "16b", 0.1211, 0.0092, 0.1533], ["H", "16b", 0.0095, 0.0655, 0.9107], ["H", "16b", 0.0192, 0.3241, 0.4288], ["H", "16b", 0.0299, 0.0538, 0.3251], ["H", "16b", 0.0427, 0.2365, 0.2038], ["H", "16b", 0.0539, 0.3177, 0.9217], ["H", "16b", 0.0869, 0.4706, 0.5785], ["H", "16b", 0.0858, 0.1381, 0.6815], ["H", "16b", 0.1079, 0.1036, 0.3051], ["H", "16b", 0.108, 0.4038, 0.1703], ["H", "16b", 0.1043, 0.2391, 0.5575], ["H", "16b", 0.1159, 0.0212, 0.696], ["O", "16b", 0.0046, 0.1557, 0.0664], ["N", "16b", 0.0705, 0.2778, 0.2467]], "relaxed_in": "r²SCAN+rVV10", "starting_structure": "a measured one from the Crystallography Open Database"}, "values": {"sites": {"C1": {"Vzz_1e21_V_per_m2": 3.14, "asymmetry": 0.08}, "C2": {"Vzz_1e21_V_per_m2": -0.39, "asymmetry": 0.69}, "C3": {"Vzz_1e21_V_per_m2": 2.2, "asymmetry": 0.42}, "C4": {"Vzz_1e21_V_per_m2": 0.32, "asymmetry": 0.66}, "C5": {"Vzz_1e21_V_per_m2": 2.07, "asymmetry": 0.24}, "H1": {"Vzz_1e21_V_per_m2": 2.53, "asymmetry": 0.05, "isotope": "2H", "quadrupole_coupling_size_MHz": 0.175, "highest_NQR_line_MHz": 0.133}, "H2": {"Vzz_1e21_V_per_m2": 2.37, "asymmetry": 0.21, "isotope": "2H", "quadrupole_coupling_size_MHz": 0.164, "highest_NQR_line_MHz": 0.132}, "H3": {"Vzz_1e21_V_per_m2": 2.76, "asymmetry": 0.01, "isotope": "2H", "quadrupole_coupling_size_MHz": 0.191, "highest_NQR_line_MHz": 0.144}, "H4": {"Vzz_1e21_V_per_m2": 3.1, "asymmetry": 0.15, "isotope": "2H", "quadrupole_coupling_size_MHz": 0.215, "highest_NQR_line_MHz": 0.169}, "H5": {"Vzz_1e21_V_per_m2": 2.65, "asymmetry": 0.04, "isotope": "2H", "quadrupole_coupling_size_MHz": 0.183, "highest_NQR_line_MHz": 0.139}, "H6": {"Vzz_1e21_V_per_m2": 2.6, "asymmetry": 0.04, "isotope": "2H", "quadrupole_coupling_size_MHz": 0.18, "highest_NQR_line_MHz": 0.137}, "H7": {"Vzz_1e21_V_per_m2": 2.77, "asymmetry": 0.01, "isotope": "2H", "quadrupole_coupling_size_MHz": 0.191, "highest_NQR_line_MHz": 0.144}, "H8": {"Vzz_1e21_V_per_m2": 2.69, "asymmetry": 0.01, "isotope": "2H", "quadrupole_coupling_size_MHz": 0.186, "highest_NQR_line_MHz": 0.14}, "H9": {"Vzz_1e21_V_per_m2": 2.72, "asymmetry": 0.01, "isotope": "2H", "quadrupole_coupling_size_MHz": 0.188, "highest_NQR_line_MHz": 0.141}, "H10": {"Vzz_1e21_V_per_m2": 2.73, "asymmetry": 0.05, "isotope": "2H", "quadrupole_coupling_size_MHz": 0.188, "highest_NQR_line_MHz": 0.144}, "H11": {"Vzz_1e21_V_per_m2": 2.59, "asymmetry": 0.04, "isotope": "2H", "quadrupole_coupling_size_MHz": 0.179, "highest_NQR_line_MHz": 0.136}, "O": {"Vzz_1e21_V_per_m2": 15.3, "asymmetry": 0.94, "isotope": "17O", "quadrupole_coupling_size_MHz": 9.5, "highest_NQR_line_MHz": 2.54}, "N": {"Vzz_1e21_V_per_m2": -8.81, "asymmetry": 0.31, "Vzz_axis": "at 63° to the line to its nearest atom, an H", "isotope": "14N", "quadrupole_coupling_size_MHz": 4.35, "highest_NQR_line_MHz": 3.6}}}, "ground_state": {"method": "r²SCAN+rVV10", "program": "dft", "energy_above_hull_meV_per_atom": 107, "magnetic_order": "none"}, "notes_on_the_results": {"notes": ["By Löwdin's projections, N's p orbital along the axis of Vzz holds 1.65 electrons, and the two across it 1.20 each on average. These counts move charge from anions to cations, so they compare only between sites with like neighbours, and to about 0.03 electron. In our tests such counts followed large changes of a gradient, but not always those of about 10%.", "Where the asymmetry is near 1, Vzz's sign and axis say little.", "The remaining notes are on the crystal's structure and ground state.", "Its volume ends 6% smaller than in the measured structure from which it began. The calculation leaves out thermal and zero-point expansion.", "Another structure of this formula, a measured one (COD 4318476) in space group P2_1/c, made of separate C₅H₁₁ON molecules whose atoms are bonded differently, lies 57 meV per atom below the crystal."]}, "run_times": {"this_property": ["r²SCAN+rVV10 single point with electric field gradients (72 atoms, 81 k-points): 19 s on 16 vCPUs (AMD EPYC).", "r²SCAN+rVV10 single point (72 atoms, 81 k-points): 33 s on 16 vCPUs (AMD EPYC).", "Together these used 14 vCPU-minutes."]}}